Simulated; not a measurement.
{"formula": "Fe2Pt5Ge", "space_group": "Pbam", "property": "band gap", "method": {"name": "HSE06, without phonons or spin–orbit coupling", "program": "dft", "known_error": "In our tests HSE06 closed several narrow gaps, of up to 0.3 eV, and an optical one of 0.75 eV. A zero can also be false where the real crystal has a lower symmetry."}, "notes": ["The remaining notes are on the crystal's structure and ground state.", "r²SCAN puts the magnetic metals Cr, Fe and Co too low in energy beside many of their compounds, so one that has been made can seem unstable, most of all where that element is among its competing phases.", "A non-collinear magnetic order, of which none was calculated, may be lower.", "r²SCAN can give a metal moments that are too large, or that the real one lacks, and can choose the wrong order."], "caution": "The crystal's structure or ground state is in some doubt; see the notes after the results.", "structure": {"cell": {"a": 5.508, "b": 10.693, "c": 3.965}, "sites": [["Fe", "4g", 0.1912, 0.1408, 0], ["Pt", "2b", 0, 0, 0.5], ["Pt", "4g", 0.2078, 0.3929, 0], ["Pt", "4h", 0.0505, 0.7398, 0.5], ["Ge", "2d", 0, 0.5, 0.5]], "relaxed_in": "r²SCAN", "starting_structure": "a calculated one from the Alexandria database"}, "values": {"band_gap_eV": 0.0}, "ground_state": {"method": "r²SCAN", "program": "dft", "energy_above_hull_meV_per_atom": 58, "band_gap_eV": 0.0, "band_gap_with_spin_orbit_eV": 0.0, "magnetic_order": "antiferromagnetic"}, "notes_on_the_results": {"notes": ["The remaining notes are on the crystal's structure and ground state.", "In its magnetic order, a distortion strains the crystal by up to 0.9% and shifts atoms by up to 0.01 Å, which is averaged out in the structure that is given."]}, "run_times": {"this_property": ["HSE06 single point with band energies (32 atoms, 24 k-points, bands at 10 k-points, spin-polarised): 6.4 min on 32 vCPUs (Intel Xeon).", "HSE06 single point (32 atoms, 24 k-points, spin-polarised): 9.0 min on 16 vCPUs (Intel Xeon).", "Together these used 5.8 vCPU-hours."]}}